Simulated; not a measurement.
{"formula": "Li2SrUCl8", "space_group": "Cmmm", "property": "band gap", "method": {"name": "HSE06, without phonons or spin–orbit coupling", "program": "dft", "known_error": "We have no test on such magnets, and in our tests on four magnetic dioxides of actinides HSE06 missed the measured gap by 0.3 eV on average."}, "notes": ["The least direct gap is taken within one spin.", "HSE06's band edges were sought on its k-mesh, at points where the ground state's bands lie at or near their edges, and where its own levels pointed to a narrower gap. So a place that symmetry doesn't fix is usually taken from those bands, and is only rough.", "Spin–orbit coupling, which is left out, splits a partly filled f shell, and may change this gap markedly.", "Coordinates of k are in the reciprocal axes of the conventional cell.", "The remaining notes are on the crystal's structure and ground state.", "The ground state's moments on uranium are the spins alone, without the orbital moments that spin–orbit coupling brings. The real moments on uranium, and their order, may be quite different, or they may vanish.", "r²SCAN+U can choose the wrong magnetic order, or give one to a crystal that really has none."], "caution": "Some of these results are doubtful; see the notes after them.", "values": {"band_gap_eV": 3.29, "gap_type": "indirect, but nearly direct", "valence_top_at": "zone-boundary point k = (0, 1, 0)", "conduction_bottom_at": "near k = (0, 0.53, 0.11)", "least_direct_gap_eV": 3.3, "least_direct_gap_at": "near k = (0, 0.53, 0.11)", "band_gap_with_spin_orbit_eV": null, "sizes_of_the_largest_moments_within_atomic_spheres_μB": {"U": 1.86}}, "structure": {"cell": {"a": 8.372, "b": 9.06, "c": 8.757}, "sites": [["Li", "4k", 0, 0, 0.1881], ["Sr", "2b", 0.5, 0, 0], ["U", "2c", 0.5, 0, 0.5], ["Cl", "4i", 0, 0.1879, 0], ["Cl", "4j", 0, 0.2178, 0.5], ["Cl", "8o", 0.2877, 0, 0.2688]], "relaxed_in": "r²SCAN+U (U = 1 eV on uranium)", "starting_structure": "a calculated one from the Alexandria database"}, "ground_state": {"method": "r²SCAN+U", "program": "dft", "energy_above_hull_meV_per_atom": 52, "band_gap_eV": 1.93, "band_gap_with_spin_orbit_eV": 1.68, "magnetic_order": "ferromagnetic", "kind_of_order_is_decided_in_this_method": false}, "notes_on_the_results": {"notes": ["Both edges belong to the majority spin.", "HSE06's state is the lower of two that were found with the d or f orbitals filled differently, by 10 meV per atom.", "HSE06 with spin–orbit coupling isn't set up here for magnets. The change that the coupling makes in r²SCAN+U would leave a gap of 3.04 eV, but what it does to this partly filled shell there needn't hold in HSE06.", "The remaining notes are on the crystal's structure and ground state.", "The magnetic order is undecided, since the lowest states are too close to rank with confidence.", "An order of the f orbitals strains the crystal by up to 0.4% and shifts atoms by up to 0.01 Å, which is averaged out in the structure that is given."]}, "run_times": {"this_property": ["HSE06 single point with band energies, 2 runs (12 atoms, 30 k-points, bands at 6 k-points, spin-polarised): 6.6 to 23 min each on 16 vCPUs (Intel Xeon).", "PBEsol+U single point, 2 runs (12 atoms, 8 k-points, spin-polarised): 17 to 37 s each on 4 vCPUs (Intel Xeon).", "PBEsol+U search for the lowest filling of the orbitals (12 atoms, 8 k-points, spin-polarised, light settings): 3.0 min on 4 vCPUs (Intel Xeon).", "Together these used 8.1 vCPU-hours."]}}